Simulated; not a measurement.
{"formula": "BaPt2Se3", "space_group": "P4_12_12", "property": "electric field gradients and quadrupole couplings", "method": {"name": "r²SCAN+rVV10", "program": "dft", "known_error": "In our tests on 74 crystals, 83 quadrupole couplings of various elements lay typically 10% from the measured ones, and within 25% four times in five, though small ones can be far off."}, "notes": ["The gradients are for atoms at rest. Vzz is the tensor's principal value of largest size. A coupling is the size of eQVzz/h, for the isotope's tabulated quadrupole moment Q (Stone, IAEA, INDC(NDS)-0833, 2021). A site's number counts its element's sites in the structure's order.", "Spin–orbit coupling is left out, which can move the gradients at and beside Pt. In our tests it moved some heavy elements' by next to nothing, and Bi's in Bi₂Se₃ by over half.", "The remaining notes are on the crystal's structure and ground state.", "The gap in r²SCAN+rVV10 is typically 20 to 30% too narrow, by our tests."], "structure": {"cell": {"a": 7.038, "c": 12.952}, "sites": [["Ba", "4a", 0.1522, 0.1522, 0], ["Pt", "8b", 0.0068, 0.249, 0.3752], ["Se", "4a", 0.7432, 0.7432, 0], ["Se", "8b", 0.1418, 0.2565, 0.7449]], "relaxed_in": "r²SCAN+rVV10", "starting_structure": "a guess, made by putting other elements into another crystal's structure, and relaxing or resizing it with learned potentials"}, "values": {"sites": {"Ba": {"Vzz_1e21_V_per_m2": 4.23, "asymmetry": 0.79, "Vzz_axis": "at 86° to its shortest bond (to Se)", "isotope": "137Ba", "quadrupole_coupling_size_MHz": 24.1, "highest_NQR_line_MHz": 13.3}, "Pt": {"Vzz_1e21_V_per_m2": null}, "Se1": {"Vzz_1e21_V_per_m2": 5.81, "asymmetry": 0.41}, "Se2": {"Vzz_1e21_V_per_m2": -20.9, "asymmetry": 0.16}}}, "ground_state": {"method": "r²SCAN+rVV10", "program": "dft", "energy_above_hull_meV_per_atom": 38, "magnetic_order": "none"}, "notes_on_the_results": {"notes": ["In 10²¹ V/m², Vzz comes out as +20.7 (asymmetry 0.43) at Pt. That isn't given as a value, since it's what is left of large parts that cancel, on which our codes have disagreed.", "The remaining notes are on the crystal's structure and ground state.", "Another structure of this formula, one built by analogy with a form of BaPt₂S₃, in space group P4_12_12 too but with its atoms arranged differently, lies 32 meV per atom below the crystal."]}, "run_times": {"this_property": ["r²SCAN+rVV10 single point with electric field gradients (24 atoms, 64 k-points): 31 s on 16 vCPUs (Intel Xeon)."]}}